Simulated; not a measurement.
{"formula": "YbPt2Si", "space_group": "Pnma", "property": "a calculation that gave no result", "of": {"calculation": "small strains"}, "method": {"name": "small strains, for the crystal as relaxed in r²SCAN", "program": "The DFT code for the ground state"}, "notes": ["The remaining notes are on the crystal's structure and ground state.", "A real form can lie above another if it is made at high pressure or temperature. DFT can also misrank two forms, as r²SCAN puts rutile above anatase, and hcp Co above bcc.", "r²SCAN binds trivalent Yb too weakly, by about 0.6 eV for each Yb atom beyond its usual error, and divalent YbCl₂ by 0.4, in our tests against measurement. It also puts Yb's filled 4f levels too high, which narrows the gap of a compound of divalent Yb or closes it.", "r²SCAN can give a metal moments that are too large, or that the real one lacks, and can choose the wrong order."], "caution": "The crystal's structure or ground state is in some doubt; see the notes after the results.", "structure": {"cell": {"a": 7.305, "b": 6.914, "c": 5.462}, "sites": [["Yb", "4c", 0.0231, 0.25, 0.1295], ["Pt", "8d", 0.1758, 0.052, 0.5979], ["Si", "4c", 0.3768, 0.25, 0.8701]], "relaxed_in": "r²SCAN", "starting_structure": "a measured one from the Crystallography Open Database"}, "ground_state": {"method": "r²SCAN", "program": "dft", "energy_above_hull_meV_per_atom": 22, "magnetic_order": "antiferromagnetic", "kind_of_order_is_decided_in_this_method": false}, "notes_on_the_results": {"notes": ["A strained cell's electrons did not reach self-consistency.", "The remaining notes are on the crystal's structure and ground state.", "The crystal lies 22 meV per atom above another structure of this formula, one built by analogy with a form of CePt₂Si, in space group Cmcm.", "The magnetic order is undecided, since the lowest states are too close to rank with confidence."]}, "run_times": {"this_calculation": ["r²SCAN relaxation in a fixed cell for the elastic constants, with its SCF unconverged, 4 runs (16 atoms, 792 k-points, spin-polarised): 19 to 65 min each on 16 vCPUs, summing to 2.3 h."]}}